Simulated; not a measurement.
{"formula": "Ti6Co16Si7", "space_group": "Fm-3m", "property": "plasma frequency and Fermi velocity", "method": {"name": "r²SCAN", "program": "The DFT code and BoltzTraP2 26.3.1", "known_error": "In our tests on 28 metals, its plasma frequencies missed the measured ones by 13% in the median and were mostly too high, most of all in the magnets Fe and FeSn, at 1.7 and 2.6 times the measured."}, "notes": ["BoltzTraP2 interpolated the bands from 72 irreducible k-points. The sums over the Fermi surface are at 300 K, without spin–orbit coupling. The plasma frequency is Drude's, unscreened. All electrons are taken to have one mean free path λ, which isn't calculated. Correlations that make electrons heavier are left out.", "These are the figures of the magnetic order that is given, and can change much with that order.", "The remaining notes are on the crystal's structure and ground state.", "r²SCAN puts the magnetic metals Cr, Fe and Co too low in energy beside many of their compounds, so one that has been made can seem unstable, most of all where that element is among its competing phases.", "r²SCAN can give a metal moments that are too large, or that the real one lacks, and can choose the wrong order."], "structure": {"cell": {"a": 11.077}, "sites": [["Ti", "24e", 0.2938, 0, 0], ["Co", "32f", 0.1188, 0.1188, 0.1188], ["Co", "32f", 0.3292, 0.3292, 0.3292], ["Si", "4a", 0, 0, 0], ["Si", "24d", 0, 0.25, 0.25]], "relaxed_in": "r²SCAN", "starting_structure": "a calculated one from the Materials Project"}, "values": {"plasma_frequency_eV": 1.79, "rms_fermi_velocity_1e5_m_per_s": 1.69, "resistivity_times_mean_free_path_1e-16_ohm_m2": 27.7}, "ground_state": {"method": "r²SCAN", "program": "dft", "energy_above_hull_meV_per_atom": 69, "magnetic_order": "antiferromagnetic"}, "notes_on_the_results": {"notes": ["On their own k-mesh, these sums have 0.50 states per eV and atom at the Fermi level."]}, "run_times": {"this_property": ["r²SCAN single point with band energies, 7 runs (29 atoms, 7×7×7 k-mesh, spin-polarised): from 50 s (bands at 16 k-points) to 2.7 min (bands at 160 k-points) on 16 vCPUs (AMD EPYC), summing to 14 min.", "BoltzTraP2, band interpolation and Boltzmann transport, 3 runs (29 atoms, 24 bands): from 9 s (16 irreducible k-points) to 10 s (35 irreducible k-points) on 4 vCPUs (AMD EPYC), summing to 28 s.", "Together these used 3.8 vCPU-hours."]}}